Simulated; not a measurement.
{"formula": "LaPd4Te2", "space_group": "P4_2/mnm", "property": "Bader charges", "method": {"name": "r²SCAN, with Bader's analysis of the density", "program": "our DFT code", "known_error": "In our tests on over 100 crystals, our DFT code's and VASP's mean charges of an element differed by 0.01 e in the median, and by about 0.3 e at most, in perchlorates, where our DFT code's match a calculation with all the electrons."}, "notes": ["A Bader charge is not an oxidation state: in a salt it's usually smaller, and in an alloy it also counts how the atoms share the space.", "Our own script averages the atoms' charges, and gives any maximum of the density on a bond between two like atoms of a non-metal or metalloid to those atoms.", "Electrons between the atoms, as in an electride, count as an atom's unless the density has a maximum there.", "The values leave out spin–orbit coupling."], "values": {"mean_charges_e": {"La": 1.61, "Pd": -0.25, "Te": -0.3}, "mean_basin_volumes_Å3": {"La": 22.0, "Pd": 18.1, "Te": 23.8}}, "structure": {"cell": {"a": 8.071, "c": 4.36}, "sites": [["La", "2a", 0, 0, 0], ["Pd", "8i", 0.1471, 0.598, 0], ["Te", "4f", 0.2831, 0.2831, 0]], "relaxed_in": "r²SCAN", "starting_structure": "a calculated one from the Alexandria database"}, "ground_state": {"method": "r²SCAN", "program": "our DFT code", "energy_above_hull_meV_per_atom": 0, "magnetic_order": "none"}, "run_times": {"this_property": ["Our DFT code, r²SCAN single point with Bader charges (14 atoms, 300 k-points): 37 s on 4 vCPUs (AMD EPYC)."]}}